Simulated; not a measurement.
{"formula": "TiGe2O6", "space_group": "C2/c", "property": "point defect", "of": {"defect": "Al on Ti's site"}, "method": {"name": "HSE06 supercell at one k-point, with the atoms held where r²SCAN left them after a search in PBEsol, and corrected for its size", "program": "VASP 6.6.1, with our DFT code for the band gap and the permittivities, and pydefect 0.10.1 for the correction", "known_error": "Only two deep acceptors' levels were checked, which were 0.06 and 0.13 eV deeper than measured; it binds localised holes less deeply than our study in r²SCAN, by up to 2 eV in the widest gaps."}, "notes": ["Charges from +1 to −1 were calculated, in a supercell of 72 atoms whose images lie 10.0 Å apart. There, at one mean-value k-point, away from Γ, VASP relaxed ten defect structures with PBEsol, and then, with r²SCAN, the best at each charge that the defect held. A relaxation stops, often at its first step in the second functional, once it is predicted to gain under 4 meV more in the first or 8 meV in the second, and that gain is counted. One that runs out of steps may have up to 50 meV left. The size correction (after Kumagai and Oba) uses a static permittivity of 9.3 to 13.0 by axis.", "This Al has no valence electron left to give once the defect's charge is −1, so at +1 the further holes are on the host's atoms. Only the nearest neighbours are listed, so longer bonds may be left out.", "In such a compound of Ti, HSE06's gap may be too wide as well as too narrow, and the levels' depths err with it.", "The remaining notes are on the crystal's structure and ground state.", "In a wide-gap oxide of Ti, V, Nb, Ta, Mo or W, the gap in r²SCAN is typically 0 to 15% below the measured edge of absorption, by our tests."], "caution": "Some of these results are doubtful; see the notes after them.", "structure": {"cell": {"a": 9.969, "b": 8.89, "c": 5.554, "beta": 109.84}, "sites": [["Ti", "4e", 0, 0.1019, 0.25], ["Ge", "8f", 0.2049, 0.4139, 0.2572], ["O", "8f", 0.1075, 0.0681, 0.6251], ["O", "8f", 0.1346, 0.5232, 0.4444], ["O", "8f", 0.1418, 0.23, 0.2448]], "relaxed_in": "r²SCAN", "starting_structure": "a calculated one from the Materials Project"}, "values": {"host_band_gap_eV": 5.13, "stable_charges": [1, -1], "further_charges_may_be_stable": true, "transition_levels": [{"charges": "+1/-1", "above_valence_band_eV": 1.3, "below_conduction_band_eV": 3.82}]}, "ground_state": {"method": "r²SCAN", "program": "our DFT code", "energy_above_hull_meV_per_atom": 51, "magnetic_order": "none"}, "notes_on_the_results": {"notes": ["VASP then ran HSE06 on four of the defect's structures and on the perfect cell, with the atoms held. Those are the states that were stable in r²SCAN or might become so, and the hybrid hasn't tested any other charge. The valence-band top is the perfect cell's highest level, moved by r²SCAN's step from its k-point to the true top, and the gap of 5.1 eV is HSE06's by our DFT code.", "As the Fermi level rises through the gap, the defect's charge goes from +1 to −1. (+1/−1) lies 1.30 eV above the valence-band top and 3.82 eV below the conduction-band bottom. It takes more than one electron at once, but there the charge 0 lies 0.07 eV higher, so near that a negative U isn't shown.", "Counting from the valence-band top, the study from r²SCAN's energies, in the same gap, has (+1/0) unsettled at 0.69 eV; (0/−1) at 1.70 eV. That study's energy at a charge of 0 isn't plain r²SCAN's, whose self-interaction tends to spread a carrier. The trapped hole's energy is taken from its orbital, as calculated in the same structure without that carrier.", "At a charge of −1, it has 6 O at 1.85 to 1.98 Å, where Ti had 6 O at 1.82 to 2.10 Å. At a charge of +1, it has 6 O at 1.81 to 1.96 Å, where Ti had 6 O at 1.82 to 2.10 Å, and lies 0.3 Å off the site, and 2 O atoms have moved 0.9 Å off their sites, and two O have formed a bond of 1.52 Å.", "At a charge of +1, HSE06 leaves a force of 0.8 eV/Å, net of any in the perfect cell, on an atom, so that state might gain up to some tenths of an eV by relaxing. With self-interaction taken out, the study in r²SCAN traps a hole 1.70 eV from the valence-band top, at a charge of 0. Methods can differ by half an eV or more on such a carrier, even on one structure.", "The remaining notes are on the crystal's structure and ground state.", "The crystal's relaxation moved far from the starting structure."]}, "run_times": {"this_property": ["Our DFT code, r²SCAN single point (18 atoms, 36 k-points): 6 s on 4 vCPUs (AMD EPYC).", "Our DFT code, HSE06 single point with band energies (18 atoms, 30 k-points, bands at 3 k-points): 42 s on 16 vCPUs (AMD EPYC).", "Our DFT code, r²SCAN single point with band energies (18 atoms, 90 k-points, bands at 4 k-points): 39 s on 4 vCPUs (AMD EPYC 7R43).", "Our DFT code, r²SCAN DFPT Γ-point phonons, permittivity and Born charges with their ground state (18 atoms, 36 k-points, further k-points of its own for the field's response): 60 s on 16 vCPUs (Intel Xeon).", "pydefect, finite-size charge corrections, 20 runs: 2 to 4 s each on 4 vCPUs, summing to 48 s.", "Its runs, timed or not, include those on the perfect crystal, and the semilocal search for the defect's structures."]}}